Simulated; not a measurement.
{"formula": "PrGa", "space_group": "Cmcm", "property": "magnetic moments under pressure", "method": {"name": "r²SCAN, from cells of slightly less and more volume with the shape and atoms relaxed, at 0 K", "program": "our DFT code", "known_error": "In our tests of r²SCAN on three strongly magnetic metals, the net moment's fall with pressure was within 12% of the measured one in two of them, but three times too small in YFe₂, and in 29 crystals whose d ln m/d ln V was 1 or more, another meta-GGA found no magnetic order in half, and typically differed by a factor of two in the rest; none of those tests used our PAW files with 4f in the core."}, "notes": ["The remaining notes are on the crystal's structure and ground state.", "Pr is calculated as trivalent, with its 4f electrons held in the core, so their moment and levels are left out. Its PAW file is pslibrary's, regenerated with an added f projector that was set by agreement with VASP."], "caution": "The crystal's structure or ground state is in some doubt; see the notes after the results.", "structure": {"cell": {"a": 4.512, "b": 11.367, "c": 4.211}, "sites": [["Pr", "4c", 0, 0.1402, 0.25], ["Ga", "4c", 0, 0.4314, 0.25]], "relaxed_in": "r²SCAN", "starting_structure": "a calculated one from the Materials Project"}, "values": {"log_moment_slope_with_log_volume": 1.88, "hydrostatic_bulk_modulus_GPa": 56.3}, "ground_state": {"method": "r²SCAN", "program": "our DFT code", "energy_above_hull_meV_per_atom": 0, "magnetic_order_without_4f_moments": "ferromagnetic", "kind_of_order_is_decided_in_this_method": false}, "notes_on_the_results": {"notes": ["With 2% less and more volume (steps of 0.02 in ln V), and the shape and atoms relaxed, in the same magnetic order, the pressure changes by +1.16 and −1.09 GPa, which is a bulk modulus of 56.3 GPa. Each 1% of volume changes a by 0.32%, b by 0.37% and c by 0.31%.", "The integral of the spin density's size, which is 0.16 μB per atom, changes by −4.29% when squeezed and by +3.22% when stretched, so d ln m/d ln V is 1.88. The net moment changes by −0.011 and +0.008 μB per formula unit.", "The remaining notes are on the crystal's structure and ground state.", "Learned potentials relaxed some other structures of this formula and put them higher, and DFT didn't calculate them, so one may still be lower.", "The magnetic order is undecided, since a rougher run with opposed spins, which are slight within the atomic spheres, ended near or below parallel spins and wasn't followed up. DFT often gives a metal weak moments, outside its 4f shells, that the real one lacks, so this one's may not be real."]}, "run_times": {"this_property": ["Our DFT code, r²SCAN relaxation in a fixed cell, 6 runs (4 atoms, 1,944 k-points, spin-polarised): from 22 s (1 step) to 42 s (3 steps) on 16 vCPUs (AMD EPYC), summing to 3.2 min."]}}